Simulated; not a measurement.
{"formula": "Cs2NbF6", "space_group": "P-3m1", "property": "Bader charges", "method": {"name": "r²SCAN, with Bader's analysis of the density", "program": "our DFT code", "known_error": "In our tests on over 100 crystals, our DFT code's and VASP's mean charges of an element differed by 0.01 e in the median, and by about 0.3 e at most, in perchlorates, where our DFT code's match a calculation with all the electrons."}, "notes": ["A Bader charge is not an oxidation state: in a salt it's usually smaller, and in an alloy it also counts how the atoms share the space.", "Our own script averages the atoms' charges, and gives any maximum of the density on a bond between two like atoms of a non-metal or metalloid to those atoms.", "The remaining notes are on the crystal's structure and ground state.", "r²SCAN can choose the wrong magnetic order, or give one to a crystal that really has none."], "caution": "The crystal's structure or ground state is in some doubt; see the notes after the results.", "values": {"mean_charges_e": {"Cs": 0.94, "Nb": 2.7, "F": -0.76}, "mean_basin_volumes_Å3": {"Cs": 33.6, "Nb": 10.8, "F": 15.9}}, "structure": {"cell": {"a": 6.422, "c": 4.855}, "sites": [["Cs", "2d", "1/3", "2/3", 0.3003], ["Nb", "1a", 0, 0, 0], ["F", "6i", 0.1532, 0.8468, 0.7888]], "relaxed_in": "r²SCAN", "starting_structure": "a calculated one from the Materials Project"}, "ground_state": {"method": "r²SCAN", "program": "our DFT code", "energy_above_hull_meV_per_atom": 0, "magnetic_order": "antiferromagnetic", "kind_of_order_is_decided_in_this_method": false}, "notes_on_the_results": {"notes": ["The remaining notes are on the crystal's structure and ground state.", "Learned potentials relaxed some other structures of this formula and put them higher, and DFT didn't calculate them, so one may still be lower.", "The magnetic order is undecided, since the lowest states are too close to rank with confidence.", "The gap depends on the order: in r²SCAN and on the same k-points, another state, with a net moment of 1.0 μB per formula unit, has a gap that is 0.08 eV narrower.", "Without a U, the gap in r²SCAN of a compound with moments on an open d shell can be several times too narrow."]}, "run_times": {"this_property": ["Our DFT code, r²SCAN single point with Bader charges (18 atoms, 144 k-points, spin-polarised): 11 s on 16 vCPUs (AMD EPYC)."]}}